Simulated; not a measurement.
{"property": "capture of carriers at a defect's level", "host": "β-Si₃N₄", "formula": "Si3N4", "space_group": "P6_3/m", "defect": "an interstitial H next to an interstitial O", "symbol": "H_i–O_i", "level": "(-2/-3)", "method": "Every value is calculated by DFT, and not measured, in our plane-wave PAW DFT code. Each is under its method's name: the screened hybrid HSE06; DD-r²SCAN, which is r²SCAN with a share of 1/ε∞ = 0.248 of unscreened exact exchange; the middle-range hybrid HISS; or plain r²SCAN, whose gap is too narrow. The cell has 168 sites, on r²SCAN's lattice, with one mean-value k-point and smooth cutoffs centred on 510 eV (HSE06 and HISS) and 540 eV (DD-r²SCAN and r²SCAN). Each charge's start came from a search of many sites, shapes and spins in r²SCAN and HSE06, on an earlier build. HSE06 relaxed those starts. To find two states that a downhill path joins, one charge's structure is then given the other charge and relaxed. Each method relaxed both states at those spins, and followed each along the line through the minima, with closed shells kept unpolarised. Lower electronic states were searched for at both minima's structures, and not at the other points. The points take a looser SCF tolerance than the default, which moved a test's energy by under 0.2 meV. Where the carrier leaves its orbital on the defect, the difference of the two curves is extended as a straight line. Levels have Kumagai and Oba's correction (Phys. Rev. B 89, 195205), and count from that method's own band edges. The ions beyond the cell are added, as a second vibration that a point charge displaces, to the relaxation energies, Huang–Rhys factors, light, barriers and cross-sections. Cross-sections follow Alkauskas, Yan and Van de Walle (Phys. Rev. B 90, 075202), on each method's anharmonic curves. All take HSE06's electron–phonon coupling with the bands within 26 meV of the edge, uncorrected for the cell's charge, and a point charge's Sommerfeld factor at HSE06's harmonic mean mass. That analysis is by our own code. There is no spin–orbit coupling, dispersion term, vibrational entropy or narrowing of the gap by vibrations.", "lab_check": {"result": "This kind missed most of the marks that were set before it was compared with measurements. Only its levels passed. The figures are HSE06's, mostly for Si, Ge and GaN, and no gate oxide or silicon nitride was checked.", "levels": "Passed in HSE06 and DD-r²SCAN, and missed in the other two. 55 of 57 were found, and missed by 0.13 eV on average (10% of the gap), and by up to 0.67. DD-r²SCAN's missed by 0.13, HISS's by 0.18 and r²SCAN's by 0.28. Differences within a host missed by 0.14 eV, which is 90% of their mean size, though those over 0.2 eV had the right sign in 93% of pairs. The only three in oxides (Ga₂O₃ and ZnO) were all about 0.4 eV too shallow (34 to 71% of their depth). HSE06's gaps of GaN and AlN are 8% too narrow, and the other hybrids' 5 to 16% too wide. Oxides' gaps may be further off.", "relaxation_energies": "Missed. 20 were too large by 0.17 eV on average (53% of the measured mean), as an offset and not a factor, and the other hybrids' were larger still. In GaN about 0.07 eV of that comes from how the measured ones are defined. Changes within a host were good to 28%, and those over 0.1 eV had the right sign in 96% of pairs. Ten phonon energies were 37% too low, largely as they leave out the ions beyond the cell.", "light": "Missed. All 16 energies were too low, by 0.45 eV on average (17%; DD-r²SCAN's missed by 12% and HISS's by 11%) and by up to 1.3 in ZnO, though changes over 0.2 eV within a host all had the right sign. Ten widths in GaN were within 11% on average, but their order was unreliable.", "cross_sections": "Missed badly. 30 of 44 got a value. The 16 that release under three times their relaxation energy were off by a median factor of 10, and by up to 10⁵. The other 14 were off by a median factor of about 6,000, and by up to 10¹⁰ or more, nearly all too low, as were all 7 at attractive centres.", "barriers": "Missed. The cross-sections' own had a value for only 11, which missed by 0.02 eV on average, or as much as their size. Of the 16 classical barriers on the curves, 8 were under 0.1 eV, and the rest were 0.12 to 2.3 eV. So a high barrier or a small cross-section here doesn't show that the real capture is slow."}, "known_error": "A random sample, of 69 levels of 25 defects, was repeated in HSE06 in a cell about twice as large, at one k-point. In gaps over 2 eV the levels moved by 0.3% of the gap on average, the relaxation energies by 1.5% of their mean and the barriers by 5% of theirs. In narrower gaps those were 1.3%, 7% and 27%, the last mostly in a few cases. Cross-sections typically moved under twofold, but at worst by over 10⁵ (in Ge). By the later, fuller set of those repeats, about one in nine distances between the minima, and one in seven Huang–Rhys factors, moved by 10% or more. Searching 26 crossings in all coordinates changed their barriers by about 20% of their mean, and lowered 5 by over 0.1 eV. In a small cell, VASP's HSE06 repeated 172 sums of the two relaxation energies to 0.3% of their mean in the wider gaps, and to 0.5% in the narrower. In one more it ended in another electronic state, and was 55% higher. A barrier that rests on an extended curve is rough. Searching 61 defects again, with three times the random moves, found a lower state at 7 of their 183 stable charges (4%).", "definitions": "Q is the mass-weighted distance along the straight line from the higher charge's minimum (x = 0) to the lower's (x = 1). A charge's relaxation energy is its energy at the other's structure above its own minimum. Its phonon energy is from the cell's curvature along Q about that minimum, and its Huang–Rhys factor counts the phonons in its relaxation. A barrier on the curves is the least classical energy at which the two states meet, with the carrier at its band's edge. Tunnelling or a crossing off the line can make a real activation energy far lower, and a repulsive centre's field adds to it. Marcus's is (released − λ)²/4λ, for the mean relaxation energy λ, where the two are within twofold. A capture is inverted if it releases more than the final charge's relaxation energy. Light's energies are vertical ones, between the level and that band's edge. They're given where they lie in the gap and both charges keep the carrier on the defect, and don't show that it glows. A width is at half height, for a Gaussian. It takes one vibration along the line for all those in the cell, and so is narrower than they would give wherever soft and stiff ones both take part. A cross-section is for direct capture by many phonons alone, into one final structure, and is the coefficient over √(3kT/m), with the density-of-states mass. It leaves out capture through excited or hydrogen-like states, other vibrations, Auger capture and light, so a real one can be far larger. The carrier is taken to be in its band, though many oxides trap holes by themselves. A host's atom between the sites, with an empty site beside it, has sometimes just swung aside by about 1 Å, with its bonds whole. A small v is a vacancy.", "notes_with_values_in_HSE06_unless_they_name_another_method": ["Some of these results are doubtful; see the notes after them."], "band_gap_eV": {"HSE06": 5.77, "DD-r²SCAN": 6.95, "HISS": 6.62, "r²SCAN": 4.99}, "level_above_valence_band_eV": {"HSE06": 2.68, "DD-r²SCAN": 3.24, "HISS": 3.16, "r²SCAN": 2.1}, "distance_between_the_minima_u½Å": {"HSE06": 1.71, "DD-r²SCAN": 1.78, "HISS": 1.82, "r²SCAN": 1.62}, "longest_move_of_an_atom_Å": {"HSE06": 0.35, "DD-r²SCAN": 0.39, "HISS": 0.44, "r²SCAN": 0.29}, "part_of_each_relaxation_energy_from_ions_beyond_the_cell_eV": 0.21, "states": [{"charge": -2, "net_spin_μB": 1, "structure_in_HSE06": "One H lies between the sites, with 4 Si at 2.00 to 2.31 Å, 5 N at 2.01 to 2.28 Å and 1 O at 2.21 Å. One O lies between the sites, with 3 Si at 1.72 to 1.80 Å, 2 N at 2.19 to 2.20 Å and 1 H at 2.21 Å. Those two atoms are 2.21 Å apart.", "relaxation_energy_eV": {"HSE06": 1.27, "DD-r²SCAN": 1.42, "HISS": 1.55, "r²SCAN": 0.97}, "phonon_energy_meV": {"HSE06": 57, "DD-r²SCAN": 58, "HISS": 59, "r²SCAN": 56}, "Huang_Rhys_factor": {"HSE06": 20.0, "DD-r²SCAN": 23.0, "HISS": 24.0, "r²SCAN": 15.0}}, {"charge": -3, "net_spin_μB": 0, "structure_in_HSE06": "One H lies between the sites, with 2 Si at 1.63 to 1.66 Å. One O lies between the sites, with 3 Si at 1.73 to 1.81 Å and 2 N at 2.20 to 2.21 Å. Those two atoms are 2.40 Å apart.", "relaxation_energy_eV": {"HSE06": 1.74, "DD-r²SCAN": 1.93, "HISS": 2.04, "r²SCAN": 1.64}, "phonon_energy_meV": {"HSE06": 77, "DD-r²SCAN": 81, "HISS": 84, "r²SCAN": 75}, "Huang_Rhys_factor": {"HSE06": 21.0, "DD-r²SCAN": 23.0, "HISS": 23.0, "r²SCAN": 21.0}}], "electron_capture": {"reaction": "H_i–O_i(-2) + e⁻ → H_i–O_i(-3)", "centre": "repulsive", "energy_released_eV": {"HSE06": 3.09, "DD-r²SCAN": 3.71, "HISS": 3.47, "r²SCAN": 2.89}, "barrier_on_the_curves_eV": {"HSE06": 0.31, "DD-r²SCAN": 0.55, "HISS": 0.34, "r²SCAN": 0.24}, "Marcus's_barrier_eV": {"HSE06": 0.42, "DD-r²SCAN": 0.61, "HISS": 0.39, "r²SCAN": 0.48}, "emitted_light_eV": {"HSE06": 1.35, "DD-r²SCAN": 1.77, "HISS": 1.43, "r²SCAN": 1.25}, "its_width_at_0_K_eV": {"HSE06": 0.79, "DD-r²SCAN": 0.82, "HISS": 0.82, "r²SCAN": 0.81}, "absorbed_light_that_frees_the_carrier_eV": {"HSE06": 4.36, "DD-r²SCAN": 5.13, "HISS": 5.02, "r²SCAN": 3.86}, "doubts_on_the_cross_section": "A point charge overstates the repulsion of so heavy or weakly screened a carrier.", "direct_multiphonon_cross_section_at_300_K_cm²": {"HSE06": 1.5e-22, "DD-r²SCAN": 4.1e-24, "HISS": 1e-22, "r²SCAN": 4e-22}, "its_range_among_the_hybrids_in_decades": 1.6, "in_HSE06": {"coupling_eV_per_u½Å": 0.033, "coupling_taken_at": "H_i–O_i(-3)", "Sommerfeld_factor_at_300_K": 1.1e-05, "coefficient_at_300_K_cm³_per_s": 2.1e-15, "cross_section_cm²": {"150 K": 2.5e-24, "450 K": 1.7e-21}, "its_activation_energy_near_300_K_eV": 0.15}}, "hole_capture": {"reaction": "H_i–O_i(-3) + h⁺ → H_i–O_i(-2)", "centre": "attractive", "energy_released_eV": {"HSE06": 2.68, "DD-r²SCAN": 3.24, "HISS": 3.16, "r²SCAN": 2.1}, "barrier_rests_on_an_extended_curve_in": "HSE06, DD-r²SCAN, HISS and r²SCAN", "barrier_on_the_curves_eV": {"HSE06": "0.5 to 0.9, by where the extension begins", "DD-r²SCAN": "0.8 to 1.3, by where the extension begins", "HISS": "0.6 to 0.9, by where the extension begins", "r²SCAN": "0.2 to 0.9, by where the extension begins"}, "Marcus's_barrier_eV": {"HSE06": 0.23, "DD-r²SCAN": 0.37, "HISS": 0.26, "r²SCAN": 0.12}, "emitted_light_eV": {"HSE06": 1.41, "DD-r²SCAN": 1.82, "HISS": 1.61, "r²SCAN": 1.13}, "its_width_at_0_K_eV": {"HSE06": 0.58, "DD-r²SCAN": 0.62, "HISS": 0.66}, "absorbed_light_that_frees_the_carrier_eV": {"HSE06": 4.42, "DD-r²SCAN": 5.18, "HISS": 5.19, "r²SCAN": 3.73}, "no_cross_section": "The curves give none."}, "agreement_between_methods": {"the_level_lies": {"in the gap's lower half": "HSE06, DD-r²SCAN, HISS and r²SCAN"}, "the_electron's_capture_is": {"inverted": "HSE06, DD-r²SCAN, HISS and r²SCAN"}, "the_hole's_capture_is": {"inverted": "HSE06, DD-r²SCAN, HISS and r²SCAN"}, "range_of_λ_among_the_hybrids_as_percent_of_its_mean": 17}, "atoms_in_HSE06": {"orbital_that_takes_the_carrier": "By Löwdin's projections at x = 0.5 and one k-point, which can make like atoms differ, it has 38% on H1 (mostly s), 12% on N1 (mostly p), 9% on N3 (mostly p), 8% on N6 (mostly p) and 5% on N2 (mostly p), and 1% on the half of the atoms that is furthest from the defect.", "bonds_and_near_distances_that_change_most_Å_from_-2_to_-3": ["Si5–H1 2.039 → 1.660", "Si4–H1 2.000 → 1.629", "N9–Si5 1.756 → 1.857", "Si4–N8 1.760 → 1.860", "Si7–N7 1.727 → 1.691", "Si6–N1 1.742 → 1.707"], "columns": "atom | place at x = 0, in Å from the defect's middle | move to x = 1, in Å | moments at x = 0 and 1, in μB | Bader charges likewise", "nearest_atoms": ["H1 | -0.50 0.67 0.73 | -0.34 0.08 0.01 | 0.33 0.00 | -0.11 -0.77", "O1 | 0.50 -0.67 -0.73 | -0.03 0.03 0.01 | 0.01 0.00 | -1.71 -1.71", "Si1 | 1.29 0.86 -0.72 | -0.01 0.03 0.01 | 0.02 0.00 | 3.21 3.20", "Si2 | 1.36 -1.51 -2.05 | -0.02 0.01 0.01 | 0.00 0.00 | 3.20 3.20", "Si3 | 1.35 -1.50 0.63 | -0.01 0.02 0.00 | 0.01 0.00 | 3.20 3.20", "Si4 | -1.75 1.34 -0.68 | 0.07 -0.05 0.13 | 0.06 0.00 | 3.17 3.16", "N1 | -0.13 1.98 -0.75 | 0.04 0.04 -0.05 | 0.10 0.00 | -2.33 -2.36", "Si5 | -1.72 1.39 2.19 | 0.06 -0.06 -0.14 | 0.06 0.00 | 3.18 3.17", "N2 | -0.13 2.08 2.27 | 0.03 0.02 0.02 | 0.05 0.00 | -2.38 -2.39", "N3 | -1.67 -0.34 2.22 | -0.06 -0.06 0.03 | 0.08 0.00 | -2.37 -2.39", "N4 | 1.69 0.19 -2.35 | 0.00 0.00 0.01 | 0.00 0.00 | -2.36 -2.37", "N5 | 1.65 0.20 0.94 | 0.02 0.01 0.00 | 0.05 0.00 | -2.34 -2.36", "N6 | -1.93 -0.38 -0.72 | -0.06 -0.04 -0.02 | 0.06 0.00 | -2.36 -2.37", "N7 | -2.57 1.90 0.76 | -0.06 0.07 0.00 | 0.02 0.00 | -2.40 -2.39", "Si6 | 0.07 3.71 -0.70 | 0.00 0.01 -0.01 | 0.02 0.00 | 3.17 3.18", "N8 | -2.56 1.88 -2.15 | 0.03 -0.02 0.04 | 0.00 0.00 | -2.39 -2.37", "N9 | -2.57 1.87 3.65 | 0.03 -0.02 -0.05 | 0.00 0.00 | -2.39 -2.38", "Si7 | -4.16 2.57 0.76 | -0.03 0.04 0.00 | 0.00 0.00 | 3.19 3.19"]}, "curves_in_HSE06": {"columns": "x | Q in u½Å | the cell's energy in eV above its own minimum, of H_i–O_i(-2) | of H_i–O_i(-3). Brackets mark a point that the curve leaves out, as one charge's electrons are changing their state there or before it, and a dash one that wasn't obtained.", "points": ["-1.45 | -2.48 | 2.614 | (6.822)", "-1.08 | -1.85 | 1.413 | 5.179", "-0.72 | -1.23 | 0.609 | 3.781", "-0.35 | -0.60 | 0.144 | 2.552", "0.00 | 0.00 | 0.000 | 1.534", "0.25 | 0.43 | 0.070 | 0.928", "0.50 | 0.85 | 0.278 | 0.445", "0.75 | 1.28 | 0.617 | 0.120", "1.00 | 1.71 | 1.061 | 0.000", "1.27 | 2.18 | (1.547) | 0.170", "1.51 | 2.58 | – | 0.623", "1.75 | 2.98 | – | 1.421", "1.99 | 3.39 | – | 2.618"]}, "repeats": {"HSE06_in_84_sites_at_one_k_point": {"note": "An atom ended 0.4 Å from its start.", "level_above_valence_band_eV": 2.65, "distance_u½Å": 1.89, "relaxation_energies_eV": [1.26, 1.86], "barriers_eV": {"electron": 0.37, "hole": "0.7 to 1.0, by where the extension begins"}, "sum_of_that_cell's_own_two_relaxation_energies_at_those_structures_eV": {"HSE06 in our DFT code": 2.606, "HSE06 in VASP 6.6.1, at 600 eV": 2.6, "the RPA on HSE06's orbitals, in our DFT code, for which one k-point is rough, above all in a narrow gap": 2.662}}, "HSE06_in_336_sites_at_one_k_point": {"level_above_valence_band_eV": 2.69, "distance_u½Å": 1.74, "relaxation_energies_eV": [1.27, 1.74], "barriers_eV": {"electron": 0.31, "hole": "0.5 to 0.9, by where the extension begins"}, "cross_sections_at_300_K_cm²": {"electron": 9.7e-23}}}, "host_crystal": {"primitive_cell_Å": ["0.0000 0.0000 -2.9061", "3.8027 -6.5865 0.0000", "-7.6055 0.0000 0.0000"], "supercell_matrix": [[0, 2, 1], [0, 1, -1], [-4, -1, 0]], "nearest_image_Å": 13.2, "means_over_directions_in_r²SCAN": {"optical_permittivity": 4.02, "static_permittivity": 7.75, "mean_longitudinal_optical_phonon_meV": 130}, "masses_of_one_band_and_valley_in_HSE06": {"electron": {"density_of_states": 0.71, "harmonic_mean": 0.47}, "hole": {"density_of_states": 1.0, "harmonic_mean": 0.96}}}, "notes_on_the_results": {"notes_with_values_in_HSE06_unless_they_name_another_method": ["This H_i–O_i(-2) lies 1.43 eV above the lowest that was found at that charge, and so is metastable. The level between the two charges' lowest states is at 4.10 eV from the valence band's edge.", "H_i–O_i(-2) is never the lowest charge (a negative U), by at least 0.99 eV: -1 and -3 are equal at 5.10 eV from the valence band's edge.", "In the search for starts this pair at -3 lay above its separated parts at every Fermi level, so there it isn't bound, and would last only while they can't move.", "In r²SCAN the range of the hole's barrier includes an extension from a point at which two orbitals seem to mix, which tends to be too high.", "In r²SCAN the carrier changes its orbital on the defect between the minima. The curves keep to one orbital, so barriers beyond that change are less sure."]}, "run_times": ["HSE06 relaxation and search for lower electronic states in our DFT code, 4 runs (170 atoms): 19 to 33 s each on one H200.", "HSE06 in our DFT code: both charges' relaxations, the points of both curves, and the searches for lower electronic states, 3 runs (86 to 338 atoms): 70 to 299 s each on one H200.", "HSE06 relaxation of the perfect supercell, and band edges in the primitive cell, in our DFT code, 3 runs (84 to 336 atoms): 9 to 15 s each on one H200.", "HSE06 electron–phonon couplings with the band edges in our DFT code, 2 runs (170 to 338 atoms): 129 to 315 s each on one H200.", "DD-r²SCAN in our DFT code: both charges' relaxations, the points of both curves, and the searches for lower electronic states (170 atoms): 158 s on one H200.", "DD-r²SCAN relaxation of the perfect supercell, and band edges in the primitive cell, in our DFT code (168 atoms): 16 s on one H200.", "HISS in our DFT code: both charges' relaxations, the points of both curves, and the searches for lower electronic states (170 atoms): 187 s on one H200.", "HISS relaxation of the perfect supercell, and band edges in the primitive cell, in our DFT code (168 atoms): 27 s on one H200.", "r²SCAN in our DFT code: both charges' relaxations, the points of both curves, and the searches for lower electronic states (170 atoms): 501 s on 32 vCPUs (Intel Xeon).", "r²SCAN relaxation of the perfect supercell, and band edges in the primitive cell, in our DFT code (168 atoms): 9 s on 32 vCPUs (AMD EPYC).", "two points in the RPA on HSE06's orbitals in our DFT code, in the small cell, 2 runs (86 atoms): 120 to 190 s each on one H200."]}